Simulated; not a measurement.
{"material": "VP₄ on In₂AsP(001)", "family": "metallic compounds on III–V and II–VI semiconductors", "design": {"semiconductor": "In2AsP", "face": "(001)", "contact": "VP4"}, "name": "VP₄ on In₂AsP(001)", "semiconductor": "In2AsP", "semiconductor_face": "(001)", "contact": "VP4", "contact_structure": "relaxed from COD 1536132", "contact_space_group": "C2/c", "spin": "none, so any magnetic order is left out", "terminating_element": null, "segregated_element": null, "method": "Periodic cells of alternating semiconductor and contact, each with two interfaces and its own orientation of the contact, which takes the strain. The learned potential PET-MAD chose each cell's endings and arrangement. Our DFT code then relaxed all but the semiconductor's middle in r²SCAN (PAW, 480 eV). A barrier joins r²SCAN's Fermi level to the bulk's HSE06 band edges through the electrostatic potential in that middle, with spin–orbit coupling in the valence edge. It and the interface energy are means of the cell's two interfaces. The interface energy is against the bulk semiconductor and the strained contact, whose strain energy is the learned potential's, at the chemical potentials given, which are in the middle of any range that is left free, and against the pure element for any added atoms. That with no reservoir has each cell at the potentials that favour it least, of those that the two crystals allow with the difference between the two mixed elements held as given. A relaxation has settled once its forces are under 0.12 eV/Å and the next step promises under 0.03 eV, or once they are under 0.35 eV/Å and two steps have gained under 0.03 eV.", "check_against_measurements": {"summary": "This method failed its comparison with measurements on such contacts. Against 47 published barriers of cleanly laid contacts on III–V crystals, nearly all pure metals and two on an antimony-covered face, it was 0.30 eV off (root mean square), and 0.19 eV too low on average. The difference between two contacts on one crystal was 0.22 eV off, which is worse than the 0.17 eV of predicting none, though the difference between two semiconductors under one metal did beat that. These compounds, the ordered alloys and interface energies are unchecked. So these values are this method's, and aren't known to be a real contact's.", "properties": {}}, "notes": ["arsenic's chemical potential is against its layers as r²SCAN relaxed them, which lie much further apart than in grey arsenic", "every interface is clean and at 0 K; the search lets the outer 3 to 4 Å of each crystal mix, which for a reactive metal can take up most or all of the contact, as that may be only 11 Å thick", "the search is short and can miss the lowest arrangement, and the barriers have no image lowering or band bending", "the k-mesh is shifted to leave out the zone's centre, so states at a band's very edge aren't sampled; a negative barrier means that the Fermi level lies in the band, and its size is rough", "VASP supplied the band edges' small steps from the k-mesh to the true extrema, and the spin–orbit shift", "the two mixed elements' chemical potentials differ as the energies of formation of InAs and InP do, or as nearly as the contact allows", "In₂AsP is an ordered crystal, which stands for the alloy with equal parts"], "caution": "Some of these results are doubtful; see the notes after them.", "electron_barrier_eV": 0.04, "hole_barrier_eV": 0.71, "hse06_band_gap_eV": 0.75, "interface_energy_J_per_m2": 0.98, "interface_energy_with_no_reservoir_J_per_m2": 1.04, "values_are": "means over the cells", "cells_without_a_result": 0, "barrier_standard_error_eV": 0.08, "barrier_standard_error_is": "from these cells' scatter", "chemical_potentials_against_the_elements_eV": {"In": -0.49, "As": -0.27, "P": -0.25, "V": -1.02}, "cells": [{"contact_face": "(130)", "contact_strains_percent": [2.9, -2.0], "area_angstrom2": 54.1, "formula": "As15In30P48V8", "electron_barrier_eV": -0.14, "hole_barrier_eV": 0.89, "interface_energy_J_per_m2": 1.04, "rough_electron_barriers_at_the_semiconductors_upper_and_lower_faces_from_the_field_in_its_middle_eV": [0.0, -0.28], "k_mesh": [6, 4, 1], "largest_force_eV_per_angstrom": 0.085, "relaxation_settled": true, "thickest_mixed_layer_angstrom": 0.0, "contact_atoms": 40, "contact_atoms_over_3.6_angstrom_from_the_semiconductors": 24, "structure_from_the_learned_potential": {"lattice_angstrom": [[4.247, 4.248, 0.0], [-8.495, 4.248, 0.0], [-0.92, -2.315, 42.207]], "species": ["V", "P", "P", "P", "P", "V", "P", "P", "P", "P", "V", "P", "P", "P", "P", "In", "In", "In", "As", "As", "As", "In", "In", "In", "P", "P", "P", "In", "In", "In", "As", "As", "As", "In", "In", "In", "P", "P", "P", "In", "In", "In", "As", "As", "As", "In", "In", "In", "P", "P", "P", "In", "In", "In", "As", "As", "As", "In", "In", "In", "P", "P", "P", "In", "In", "In", "As", "As", "As", "In", "In", "In", "P", "P", "P", "P", "V", "P", "P", "P", "P", "V", "P", "P", "P", "P", "V", "P", "P", "P", "P", "V", "P", "P", "P", "P", "V", "P", "P", "P", "P"], "cartesian_positions_angstrom": [[-4.308, 2.787, -17.553], [-2.204, 1.962, -16.938], [-7.697, 4.769, -16.807], [-3.477, 4.814, -16.507], [-0.571, 3.388, -16.363], [1.574, 2.538, -15.702], [-0.759, 6.385, -15.334], [-4.723, 6.143, -15.297], [2.138, 4.834, -15.147], [-1.861, 4.495, -15.001], [-4.138, 8.468, -14.705], [-6.223, 3.39, -14.011], [-3.43, 1.794, -13.806], [0.538, 2.056, -13.658], [-3.714, 6.443, -13.345], [-0.066, 4.116, -12.25], [-4.343, 4.059, -12.119], [-0.049, 0.17, -11.836], [-2.134, 4.215, -10.61], [1.987, 4.274, -10.501], [-6.358, 4.278, -10.408], [-2.127, 6.33, -8.956], [-6.361, 6.425, -8.905], [-2.128, 2.151, -8.945], [-4.247, 2.124, -7.501], [-4.247, 6.372, -7.501], [0.0, 2.124, -7.501], [-4.247, 4.248, -6.048], [0.0, 0.0, -6.048], [0.0, 4.248, -6.048], [-6.371, 4.248, -4.501], [2.124, 4.248, -4.501], [-2.124, 4.248, -4.501], [-2.124, 6.372, -2.952], [-6.371, 6.372, -2.952], [-2.124, 2.124, -2.952], [-4.247, 2.124, -1.5], [-4.247, 6.372, -1.5], [0.0, 2.124, -1.5], [-4.247, 4.248, -0.047], [0.0, 0.0, -0.047], [0.0, 4.248, -0.047], [-6.371, 4.248, 1.5], [2.124, 4.248, 1.5], [-2.124, 4.248, 1.5], [-2.124, 6.372, 3.048], [-6.371, 6.372, 3.048], [-2.124, 2.124, 3.048], [-4.247, 2.124, 4.501], [-4.247, 6.372, 4.501], [0.0, 2.124, 4.501], [-4.247, 4.248, 5.954], [0.0, 0.0, 5.954], [0.0, 4.248, 5.954], [-6.371, 4.248, 7.501], [2.124, 4.248, 7.501], [-2.124, 4.248, 7.501], [-2.115, 6.38, 9.045], [-6.382, 6.368, 9.048], [-2.135, 2.12, 9.041], [-4.247, 6.39, 10.491], [0.004, 6.344, 10.513], [-0.018, 2.129, 10.506], [-4.152, 4.258, 11.9], [4.198, 4.26, 11.951], [-0.064, 4.229, 11.986], [-6.329, 4.239, 13.346], [2.06, 4.258, 13.575], [-2.132, 4.057, 13.595], [-1.962, 6.347, 14.848], [-6.384, 6.299, 14.968], [-2.294, 1.9, 15.41], [-4.074, 6.458, 16.308], [-4.465, 2.517, 16.67], [-0.449, 3.06, 16.85], [-6.428, 5.015, 17.277], [-4.093, 4.566, 17.712], [2.144, 4.171, 18.034], [-3.212, 7.377, 18.101], [-1.836, 4.018, 18.243], [0.968, 2.285, 18.41], [-1.233, 6.277, 18.805], [0.873, 5.374, 19.393], [3.797, 3.97, 19.523], [-4.718, 4.041, 19.863], [-1.746, 2.562, 19.988], [0.345, 1.742, 20.624], [-1.92, 5.633, 20.98], [-5.972, 5.304, 21.16], [0.949, 4.048, 21.194], [-3.057, 3.72, 21.338], [3.128, 3.353, 21.711], [-3.245, 6.787, 22.318], [-0.28, 5.302, 22.513], [-0.325, 1.164, 22.757], [-5.854, 3.933, 22.946], [-3.724, 3.114, 23.526], [2.459, 2.756, 23.916], [-1.561, 2.412, 24.065], [-3.141, 5.42, 24.099], [-7.178, 5.101, 24.271]]}, "structure_relaxed_in_r2scan": {"lattice_angstrom": [[4.247, 4.248, 0.0], [-8.495, 4.248, 0.0], [-0.939, -2.313, 42.195]], "species": ["V", "P", "P", "P", "P", "V", "P", "P", "P", "P", "V", "P", "P", "P", "P", "In", "In", "In", "As", "As", "As", "In", "In", "In", "P", "P", "P", "In", "In", "In", "As", "As", "As", "In", "In", "In", "P", "P", "P", "In", "In", "In", "As", "As", "As", "In", "In", "In", "P", "P", "P", "In", "In", "In", "As", "As", "As", "In", "In", "In", "P", "P", "P", "In", "In", "In", "As", "As", "As", "In", "In", "In", "P", "P", "P", "P", "V", "P", "P", "P", "P", "V", "P", "P", "P", "P", "V", "P", "P", "P", "P", "V", "P", "P", "P", "P", "V", "P", "P", "P", "P"], "cartesian_positions_angstrom": [[-4.301, 2.778, -17.54], [-2.189, 1.95, -16.934], [-7.685, 4.767, -16.788], [-3.454, 4.8, -16.517], [-0.567, 3.377, -16.368], [1.571, 2.524, -15.696], [-0.745, 6.376, -15.338], [-4.701, 6.173, -15.346], [2.11, 4.799, -15.134], [-1.854, 4.501, -15.004], [-4.141, 8.459, -14.702], [-6.232, 3.362, -14.016], [-3.435, 1.78, -13.798], [0.571, 2.077, -13.665], [-3.725, 6.419, -13.374], [-0.073, 4.098, -12.245], [-4.358, 4.079, -12.149], [-0.04, 0.158, -11.881], [-2.157, 4.221, -10.609], [2.002, 4.272, -10.511], [-6.364, 4.273, -10.406], [-2.13, 6.331, -8.967], [-6.361, 6.422, -8.924], [-2.125, 2.146, -8.963], [-4.247, 2.124, -7.501], [-4.247, 6.372, -7.501], [0.0, 2.124, -7.501], [-4.247, 4.248, -6.048], [0.0, 0.0, -6.048], [0.0, 4.248, -6.048], [-6.371, 4.248, -4.501], [2.124, 4.248, -4.501], [-2.124, 4.248, -4.501], [-2.124, 6.372, -2.952], [-6.371, 6.372, -2.952], [-2.124, 2.124, -2.952], [-4.247, 2.124, -1.5], [-4.247, 6.372, -1.5], [0.0, 2.124, -1.5], [-4.247, 4.248, -0.047], [0.0, 0.0, -0.047], [0.0, 4.248, -0.047], [-6.371, 4.248, 1.5], [2.124, 4.248, 1.5], [-2.124, 4.248, 1.5], [-2.124, 6.372, 3.048], [-6.371, 6.372, 3.048], [-2.124, 2.124, 3.048], [-4.247, 2.124, 4.501], [-4.247, 6.372, 4.501], [0.0, 2.124, 4.501], [-4.247, 4.248, 5.954], [0.0, 0.0, 5.954], [0.0, 4.248, 5.954], [-6.371, 4.248, 7.501], [2.124, 4.248, 7.501], [-2.124, 4.248, 7.501], [-2.115, 6.38, 9.053], [-6.379, 6.366, 9.055], [-2.134, 2.12, 9.051], [-4.246, 6.383, 10.492], [0.0, 6.35, 10.512], [-0.013, 2.139, 10.501], [-4.159, 4.254, 11.93], [4.201, 4.261, 11.943], [-0.064, 4.236, 12.003], [-6.351, 4.255, 13.358], [2.08, 4.27, 13.567], [-2.13, 4.05, 13.612], [-1.973, 6.351, 14.852], [-6.414, 6.318, 14.996], [-2.306, 1.883, 15.444], [-4.101, 6.458, 16.321], [-4.471, 2.517, 16.674], [-0.393, 3.029, 16.816], [-6.418, 4.992, 17.307], [-4.067, 4.568, 17.711], [2.15, 4.177, 18.035], [-3.216, 7.399, 18.121], [-1.773, 4.038, 18.208], [0.969, 2.291, 18.434], [-1.221, 6.301, 18.823], [0.884, 5.38, 19.398], [3.787, 3.988, 19.54], [-4.702, 4.044, 19.862], [-1.747, 2.583, 19.977], [0.348, 1.752, 20.619], [-1.913, 5.652, 20.986], [-5.951, 5.307, 21.161], [0.939, 4.047, 21.188], [-3.03, 3.739, 21.34], [3.118, 3.34, 21.73], [-3.248, 6.788, 22.325], [-0.277, 5.316, 22.511], [-0.342, 1.156, 22.752], [-5.87, 3.938, 22.938], [-3.721, 3.135, 23.513], [2.43, 2.748, 23.907], [-1.561, 2.418, 24.063], [-3.162, 5.415, 24.103], [-7.198, 5.098, 24.261]]}}, {"contact_face": "(111)", "contact_strains_percent": [5.2, -1.2], "area_angstrom2": 54.1, "formula": "As16In30P46V8", "electron_barrier_eV": 0.13, "hole_barrier_eV": 0.62, "interface_energy_J_per_m2": 0.93, "rough_electron_barriers_at_the_semiconductors_upper_and_lower_faces_from_the_field_in_its_middle_eV": [0.21, 0.06], "k_mesh": [6, 4, 1], "largest_force_eV_per_angstrom": 0.094, "relaxation_settled": true, "thickest_mixed_layer_angstrom": 0.0, "contact_atoms": 42, "contact_atoms_over_3.6_angstrom_from_the_semiconductors": 29, "structure_from_the_learned_potential": {"lattice_angstrom": [[4.247, 4.248, 0.0], [-8.495, 4.248, 0.0], [-5.066, -0.083, 42.137]], "species": ["P", "P", "P", "V", "P", "P", "P", "V", "P", "P", "P", "P", "As", "In", "In", "In", "As", "As", "As", "In", "In", "In", "P", "P", "P", "In", "In", "In", "As", "As", "As", "In", "In", "In", "P", "P", "P", "In", "In", "In", "As", "As", "As", "In", "In", "In", "P", "P", "P", "In", "In", "In", "As", "As", "As", "In", "In", "In", "P", "P", "P", "In", "In", "In", "As", "As", "As", "In", "In", "In", "P", "P", "P", "P", "P", "V", "P", "P", "V", "P", "P", "P", "P", "V", "P", "P", "P", "P", "V", "P", "P", "P", "P", "V", "P", "P", "P", "P", "V", "P"], "cartesian_positions_angstrom": [[-2.487, 5.807, -16.809], [-2.562, 1.55, -16.663], [-5.503, 4.5, -15.816], [-4.506, 6.632, -15.784], [-7.765, 4.474, -15.715], [0.416, 4.245, -15.667], [-2.747, 3.068, -15.1], [-1.657, 5.062, -14.674], [2.005, 3.187, -14.501], [-4.832, 2.868, -14.296], [0.618, 1.545, -13.955], [-3.57, 6.177, -13.619], [-1.448, 2.473, -13.295], [-0.104, 4.718, -12.236], [-4.274, 4.304, -12.035], [-4.015, 8.173, -12.017], [2.13, 4.252, -10.695], [-2.109, 4.253, -10.462], [-6.286, 4.241, -10.375], [-2.127, 6.323, -8.888], [-6.386, 6.468, -8.964], [-2.109, 2.078, -8.984], [-4.247, 2.124, -7.501], [-4.247, 6.372, -7.501], [0.0, 2.124, -7.501], [-4.247, 4.248, -6.048], [0.0, 0.0, -6.048], [0.0, 4.248, -6.048], [-6.371, 4.248, -4.501], [2.124, 4.248, -4.501], [-2.124, 4.248, -4.501], [-2.124, 6.372, -2.952], [-6.371, 6.372, -2.952], [-2.124, 2.124, -2.952], [-4.247, 2.124, -1.5], [-4.247, 6.372, -1.5], [0.0, 2.124, -1.5], [-4.247, 4.248, -0.047], [0.0, 0.0, -0.047], [0.0, 4.248, -0.047], [-6.371, 4.248, 1.5], [2.124, 4.248, 1.5], [-2.124, 4.248, 1.5], [-2.124, 6.372, 3.048], [-6.371, 6.372, 3.048], [-2.124, 2.124, 3.048], [-4.247, 2.124, 4.501], [-4.247, 6.372, 4.501], [0.0, 2.124, 4.501], [-4.247, 4.248, 5.954], [0.0, 0.0, 5.954], [0.0, 4.248, 5.954], [-6.371, 4.248, 7.501], [2.124, 4.248, 7.501], [-2.124, 4.248, 7.501], [-2.126, 6.375, 9.047], [-6.377, 6.37, 9.047], [-2.131, 2.124, 9.05], [-4.25, 6.345, 10.502], [-0.004, 2.171, 10.502], [-0.006, 6.334, 10.507], [-0.036, 0.015, 11.874], [-4.154, 4.202, 11.946], [-0.042, 4.259, 12.037], [-6.376, 4.294, 13.362], [2.157, 4.359, 13.536], [-2.133, 4.106, 13.637], [-2.286, 6.464, 14.903], [2.01, 2.138, 14.932], [-2.054, 1.984, 15.513], [-4.22, 5.782, 16.471], [-0.298, 5.891, 16.541], [-7.288, 4.468, 17.188], [-1.393, 4.085, 17.282], [3.271, 4.457, 17.507], [-6.062, 6.459, 17.596], [-4.493, 2.838, 18.395], [0.224, 3.075, 18.431], [-3.437, 4.934, 18.528], [-2.479, 7.109, 18.65], [-1.115, 1.481, 19.323], [-5.373, 5.712, 19.67], [0.124, 4.427, 20.2], [-3.127, 2.305, 20.346], [-6.762, 4.149, 20.444], [-2.127, 4.386, 20.523], [-5.49, 7.085, 21.396], [-5.138, 3.029, 21.51], [-0.266, 0.676, 21.534], [0.747, 2.807, 21.642], [-2.214, 5.673, 22.324], [-2.279, 1.542, 22.529], [-5.227, 4.423, 23.246], [-4.215, 6.558, 23.358], [0.661, 4.187, 23.384], [-7.482, 4.406, 23.539], [-2.371, 2.824, 24.336], [2.277, 3.08, 24.524], [-1.37, 4.91, 24.484], [-4.613, 2.802, 24.669]]}, "structure_relaxed_in_r2scan": {"lattice_angstrom": [[4.247, 4.248, 0.0], [-8.495, 4.248, 0.0], [-5.003, -0.005, 42.097]], "species": ["P", "P", "P", "V", "P", "P", "P", "V", "P", "P", "P", "P", "As", "In", "In", "In", "As", "As", "As", "In", "In", "In", "P", "P", "P", "In", "In", "In", "As", "As", "As", "In", "In", "In", "P", "P", "P", "In", "In", "In", "As", "As", "As", "In", "In", "In", "P", "P", "P", "In", "In", "In", "As", "As", "As", "In", "In", "In", "P", "P", "P", "In", "In", "In", "As", "As", "As", "In", "In", "In", "P", "P", "P", "P", "P", "V", "P", "P", "V", "P", "P", "P", "P", "V", "P", "P", "P", "P", "V", "P", "P", "P", "P", "V", "P", "P", "P", "P", "V", "P"], "cartesian_positions_angstrom": [[-2.51, 5.757, -16.765], [-2.605, 1.541, -16.664], [-5.513, 4.462, -15.825], [-4.557, 6.647, -15.82], [-7.767, 4.454, -15.688], [0.404, 4.225, -15.663], [-2.786, 3.061, -15.11], [-1.64, 5.02, -14.624], [1.993, 3.177, -14.472], [-4.855, 2.878, -14.318], [0.606, 1.548, -13.952], [-3.573, 6.23, -13.613], [-1.479, 2.529, -13.327], [-0.046, 4.735, -12.262], [-4.273, 4.341, -12.083], [-4.025, 8.202, -12.011], [2.135, 4.261, -10.689], [-2.098, 4.238, -10.498], [-6.273, 4.239, -10.387], [-2.126, 6.308, -8.908], [-6.383, 6.461, -8.968], [-2.111, 2.085, -8.987], [-4.247, 2.124, -7.501], [-4.247, 6.372, -7.501], [0.0, 2.124, -7.501], [-4.247, 4.248, -6.048], [0.0, 0.0, -6.048], [0.0, 4.248, -6.048], [-6.371, 4.248, -4.501], [2.124, 4.248, -4.501], [-2.124, 4.248, -4.501], [-2.124, 6.372, -2.952], [-6.371, 6.372, -2.952], [-2.124, 2.124, -2.952], [-4.247, 2.124, -1.5], [-4.247, 6.372, -1.5], [0.0, 2.124, -1.5], [-4.247, 4.248, -0.047], [0.0, 0.0, -0.047], [0.0, 4.248, -0.047], [-6.371, 4.248, 1.5], [2.124, 4.248, 1.5], [-2.124, 4.248, 1.5], [-2.124, 6.372, 3.048], [-6.371, 6.372, 3.048], [-2.124, 2.124, 3.048], [-4.247, 2.124, 4.501], [-4.247, 6.372, 4.501], [0.0, 2.124, 4.501], [-4.247, 4.248, 5.954], [0.0, 0.0, 5.954], [0.0, 4.248, 5.954], [-6.371, 4.248, 7.501], [2.124, 4.248, 7.501], [-2.124, 4.248, 7.501], [-2.122, 6.375, 9.051], [-6.369, 6.368, 9.049], [-2.127, 2.124, 9.055], [-4.246, 6.35, 10.501], [0.004, 2.167, 10.497], [-0.006, 6.34, 10.51], [-0.035, 0.016, 11.886], [-4.151, 4.21, 11.954], [-0.031, 4.253, 12.036], [-6.375, 4.314, 13.369], [2.16, 4.373, 13.542], [-2.127, 4.121, 13.638], [-2.3, 6.485, 14.917], [2.003, 2.16, 14.962], [-2.042, 2.006, 15.527], [-4.215, 5.713, 16.462], [-0.313, 5.85, 16.53], [-7.306, 4.438, 17.166], [-1.404, 4.068, 17.32], [3.254, 4.468, 17.456], [-6.02, 6.409, 17.619], [-4.522, 2.791, 18.396], [0.217, 3.033, 18.468], [-3.464, 4.903, 18.576], [-2.504, 7.107, 18.671], [-1.11, 1.433, 19.325], [-5.377, 5.681, 19.711], [0.097, 4.404, 20.21], [-3.159, 2.304, 20.316], [-6.772, 4.129, 20.458], [-2.146, 4.386, 20.533], [-5.526, 7.094, 21.389], [-5.168, 3.013, 21.517], [-0.263, 0.669, 21.565], [0.727, 2.82, 21.656], [-2.223, 5.66, 22.349], [-2.292, 1.579, 22.512], [-5.229, 4.427, 23.233], [-4.24, 6.608, 23.314], [0.681, 4.218, 23.38], [-7.473, 4.426, 23.541], [-2.369, 2.866, 24.324], [2.283, 3.105, 24.495], [-1.326, 4.923, 24.524], [-4.596, 2.856, 24.666]]}}, {"contact_face": "(13-1)", "contact_strains_percent": [1.1, -3.3], "area_angstrom2": 108.3, "formula": "As30In60P105V20", "electron_barrier_eV": -0.06, "hole_barrier_eV": 0.81, "interface_energy_J_per_m2": 0.99, "k_mesh": [4, 2, 1], "largest_force_eV_per_angstrom": 0.062, "relaxation_settled": true, "thickest_mixed_layer_angstrom": 0.0, "contact_atoms": 100, "contact_atoms_over_3.6_angstrom_from_the_semiconductors": 69, "structure_from_the_learned_potential": {"lattice_angstrom": [[4.247, 8.496, 0.0], [-8.495, 8.496, 0.0], [0.832, -1.553, 43.896]], "species": ["P", "P", "P", "P", "P", "P", "P", "P", "P", "P", "P", "P", "V", "P", "P", "V", "V", "V", "P", "P", "P", "P", "P", "P", "P", "P", "In", "In", "In", "In", "In", "In", "As", "As", "As", "As", "As", "As", "In", "In", "In", "In", "In", "In", "P", "P", "P", "P", "P", "P", "In", "In", "In", "In", "In", "In", "As", "As", "As", "As", "As", "As", "In", "In", "In", "In", "In", "In", "P", "P", "P", "P", "P", "P", "In", "In", "In", "In", "In", "In", "As", "As", "As", "As", "As", "As", "In", "In", "In", "In", "In", "In", "P", "P", "P", "P", "P", "P", "In", "In", "In", "In", "In", "In", "As", "As", "As", "As", "As", "As", "In", "In", "In", "In", "In", "In", "P", "P", "P", "P", "P", "P", "In", "In", "In", "In", "In", "In", "As", "As", "As", "As", "As", "As", "In", "In", "In", "In", "In", "In", "P", "P", "P", "P", "P", "P", "P", "P", "P", "V", "V", "P", "P", "V", "V", "P", "P", "P", "P", "P", "P", "P", "P", "P", "P", "P", "P", "P", "P", "V", "V", "V", "V", "P", "P", "P", "P", "P", "P", "P", "P", "P", "P", "P", "P", "P", "P", "P", "P", "V", "V", "V", "V", "P", "P", "P", "P", "P", "P", "P", "P", "P", "P", "P", "P", "P", "P", "P", "P", "V", "V", "V", "V", "P", "P"], "cartesian_positions_angstrom": [[-3.296, 12.333, -17.176], [-1.185, 3.844, -17.17], [-7.936, 9.44, -17.046], [-1.573, 9.435, -16.986], [-2.992, 6.497, -16.862], [-5.137, 15.028, -16.835], [-5.139, 9.195, -15.31], [1.252, 9.21, -15.29], [-0.181, 6.243, -15.229], [-2.331, 14.725, -15.091], [-0.71, 11.866, -15.0], [1.381, 3.328, -14.995], [-3.02, 12.518, -14.908], [0.121, 0.358, -14.906], [-1.988, 8.792, -14.842], [-0.891, 4.069, -14.862], [-2.462, 6.48, -14.64], [-4.619, 15.015, -14.512], [-5.263, 12.834, -14.473], [-4.716, 7.236, -14.294], [1.576, 7.23, -14.289], [-1.38, 1.82, -14.272], [-3.522, 10.258, -14.2], [-3.192, 4.36, -14.131], [-6.726, 9.927, -13.932], [-0.338, 9.905, -13.928], [-0.11, 4.706, -12.259], [-4.287, 16.454, -12.057], [-4.279, 8.636, -12.055], [-4.334, 13.467, -12.055], [0.122, 7.908, -12.009], [-4.05, 4.198, -11.767], [-2.155, 12.747, -10.632], [2.046, 4.31, -10.628], [-2.09, 8.456, -10.572], [-6.413, 8.512, -10.522], [2.166, 8.493, -10.469], [-1.926, 4.246, -10.332], [-2.127, 10.607, -8.984], [-2.103, 14.87, -8.955], [-6.384, 10.683, -8.994], [2.118, 6.348, -8.936], [2.13, 10.58, -8.89], [-2.139, 6.414, -8.892], [0.0, 10.62, -7.501], [-4.247, 6.372, -7.501], [-4.247, 10.62, -7.501], [-4.247, 14.868, -7.501], [0.0, 2.124, -7.501], [0.0, 6.372, -7.501], [0.0, 12.744, -6.048], [-4.247, 8.496, -6.048], [-4.247, 12.744, -6.048], [0.0, 0.0, -6.048], [0.0, 4.248, -6.048], [0.0, 8.496, -6.048], [-2.124, 12.744, -4.501], [-6.371, 8.496, -4.501], [-6.371, 12.744, -4.501], [2.124, 8.496, -4.501], [-2.124, 4.248, -4.501], [-2.124, 8.496, -4.501], [-2.124, 10.62, -2.952], [-2.124, 14.868, -2.952], [-6.371, 10.62, -2.952], [2.124, 6.372, -2.952], [2.124, 10.62, -2.952], [-2.124, 6.372, -2.952], [0.0, 10.62, -1.5], [-4.247, 6.372, -1.5], [-4.247, 10.62, -1.5], [-4.247, 14.868, -1.5], [0.0, 2.124, -1.5], [0.0, 6.372, -1.5], [0.0, 12.744, -0.047], [-4.247, 8.496, -0.047], [-4.247, 12.744, -0.047], [0.0, 0.0, -0.047], [0.0, 4.248, -0.047], [0.0, 8.496, -0.047], [-2.124, 12.744, 1.5], [-6.371, 8.496, 1.5], [-6.371, 12.744, 1.5], [2.124, 8.496, 1.5], [-2.124, 4.248, 1.5], [-2.124, 8.496, 1.5], [-2.124, 10.62, 3.048], [-2.124, 14.868, 3.048], [-6.371, 10.62, 3.048], [2.124, 6.372, 3.048], [2.124, 10.62, 3.048], [-2.124, 6.372, 3.048], [0.0, 10.62, 4.501], [-4.247, 6.372, 4.501], [-4.247, 10.62, 4.501], [-4.247, 14.868, 4.501], [0.0, 2.124, 4.501], [0.0, 6.372, 4.501], [0.0, 12.744, 5.954], [-4.247, 8.496, 5.954], [-4.247, 12.744, 5.954], [0.0, 0.0, 5.954], [0.0, 4.248, 5.954], [0.0, 8.496, 5.954], [-2.124, 12.744, 7.501], [-6.371, 8.496, 7.501], [-6.371, 12.744, 7.501], [2.124, 8.496, 7.501], [-2.124, 4.248, 7.501], [-2.124, 8.496, 7.501], [-2.112, 10.611, 9.05], [-2.123, 14.872, 9.039], [-6.397, 10.613, 9.053], [2.12, 6.374, 9.028], [2.132, 10.623, 9.053], [-2.142, 6.38, 9.04], [-4.252, 14.839, 10.465], [-0.009, 6.455, 10.47], [-4.25, 10.565, 10.487], [-4.254, 6.356, 10.519], [-0.014, 2.105, 10.54], [0.013, 10.614, 10.531], [-0.035, 4.328, 11.857], [-4.253, 12.7, 11.883], [4.192, 8.421, 11.968], [-0.053, 12.736, 11.973], [-4.242, 8.473, 11.984], [0.091, 8.518, 12.021], [2.112, 4.356, 13.384], [-2.131, 4.21, 13.454], [-6.396, 8.385, 13.496], [-2.197, 12.785, 13.544], [-2.075, 8.537, 13.539], [2.147, 8.358, 13.698], [-7.069, 10.655, 14.557], [-1.329, 2.11, 14.835], [-2.129, 6.329, 14.958], [-2.222, 10.677, 15.077], [-2.527, 14.851, 15.222], [2.68, 6.165, 15.236], [-4.311, 6.962, 16.148], [-0.317, 10.939, 17.082], [-6.596, 10.927, 17.098], [-0.096, 5.179, 17.292], [-3.877, 16.578, 17.404], [-3.476, 10.517, 17.419], [-1.445, 2.073, 17.444], [-1.727, 8.036, 17.471], [-2.217, 13.603, 17.625], [-4.492, 14.405, 17.665], [-2.455, 5.916, 17.716], [-4.964, 12.088, 17.933], [-2.915, 3.612, 17.965], [-4.035, 8.283, 18.03], [2.385, 8.324, 18.045], [0.099, 9.012, 18.108], [-6.316, 9.03, 18.16], [1.668, 6.135, 18.264], [0.246, 3.239, 18.323], [-4.691, 6.099, 18.481], [-1.864, 11.61, 18.51], [-1.877, 5.859, 19.983], [-3.996, 14.364, 19.987], [-5.415, 11.434, 20.106], [0.919, 11.433, 20.131], [-3.712, 8.514, 20.35], [2.665, 8.53, 20.315], [-5.065, 5.457, 20.577], [1.308, 5.472, 20.401], [-6.0, 9.242, 20.496], [0.359, 9.236, 20.485], [-1.366, 11.71, 20.848], [0.768, 3.232, 20.767], [-6.592, 7.012, 20.938], [-0.207, 7.001, 20.899], [-3.68, 12.428, 21.034], [-1.554, 3.919, 21.011], [-1.932, 9.512, 21.189], [0.195, 1.043, 21.159], [-3.388, 6.592, 21.433], [2.956, 6.586, 21.386], [-5.503, 9.291, 22.812], [0.857, 9.29, 22.8], [-2.726, 14.866, 23.052], [-0.589, 6.358, 23.025], [-0.977, 11.943, 23.15], [1.152, 3.455, 23.09], [-2.319, 8.885, 23.312], [-0.205, 0.398, 23.284], [-3.286, 12.652, 23.349], [-1.167, 4.152, 23.323], [-2.884, 6.655, 23.72], [-5.027, 15.158, 23.693], [-3.851, 10.422, 23.754], [-1.736, 1.927, 23.741], [-5.198, 7.368, 23.92], [1.163, 7.37, 23.911], [-3.462, 4.45, 24.025], [-5.585, 12.949, 23.995], [-0.665, 10.024, 24.239], [-7.043, 10.037, 24.217], [-2.76, 12.733, 25.662], [-0.639, 4.212, 25.612], [-4.247, 9.778, 25.87], [2.126, 9.784, 25.869], [-2.488, 6.893, 26.013], [-4.626, 15.392, 25.997], [-3.847, 3.804, 26.149], [-5.956, 12.313, 26.118], [-4.804, 7.573, 26.222], [1.55, 7.587, 26.218], [-0.17, 10.067, 26.557], [-6.541, 10.084, 26.528], [-5.353, 5.341, 26.655], [1.013, 5.346, 26.568]]}, "structure_relaxed_in_r2scan": {"lattice_angstrom": [[4.247, 8.496, 0.0], [-8.495, 8.496, 0.0], [0.757, -1.536, 43.904]], "species": ["P", "P", "P", "P", "P", "P", "P", "P", "P", "P", "P", "P", "V", "P", "P", "V", "V", "V", "P", "P", "P", "P", "P", "P", "P", "P", "In", "In", "In", "In", "In", "In", "As", "As", "As", "As", "As", "As", "In", "In", "In", "In", "In", "In", "P", "P", "P", "P", "P", "P", "In", "In", "In", "In", "In", "In", "As", "As", "As", "As", "As", "As", "In", "In", "In", "In", "In", "In", "P", "P", "P", "P", "P", "P", "In", "In", "In", "In", "In", "In", "As", "As", "As", "As", "As", "As", "In", "In", "In", "In", "In", "In", "P", "P", "P", "P", "P", "P", "In", "In", "In", "In", "In", "In", "As", "As", "As", "As", "As", "As", "In", "In", "In", "In", "In", "In", "P", "P", "P", "P", "P", "P", "In", "In", "In", "In", "In", "In", "As", "As", "As", "As", "As", "As", "In", "In", "In", "In", "In", "In", "P", "P", "P", "P", "P", "P", "P", "P", "P", "V", "V", "P", "P", "V", "V", "P", "P", "P", "P", "P", "P", "P", "P", "P", "P", "P", "P", "P", "P", "V", "V", "V", "V", "P", "P", "P", "P", "P", "P", "P", "P", "P", "P", "P", "P", "P", "P", "P", "P", "V", "V", "V", "V", "P", "P", "P", "P", "P", "P", "P", "P", "P", "P", "P", "P", "P", "P", "P", "P", "V", "V", "V", "V", "P", "P"], "cartesian_positions_angstrom": [[-3.243, 12.308, -17.151], [-1.1, 3.828, -17.185], [-7.908, 9.446, -17.056], [-1.551, 9.416, -16.989], [-2.955, 6.485, -16.85], [-5.1, 15.038, -16.833], [-5.137, 9.184, -15.309], [1.231, 9.19, -15.255], [-0.16, 6.235, -15.202], [-2.306, 14.717, -15.064], [-0.736, 11.88, -14.966], [1.368, 3.333, -14.941], [-3.034, 12.532, -14.873], [0.125, 0.347, -14.903], [-1.965, 8.786, -14.835], [-0.916, 4.066, -14.844], [-2.422, 6.458, -14.628], [-4.582, 15.009, -14.52], [-5.267, 12.824, -14.5], [-4.687, 7.22, -14.312], [1.622, 7.217, -14.299], [-1.386, 1.855, -14.346], [-3.525, 10.255, -14.216], [-3.196, 4.354, -14.125], [-6.731, 9.907, -13.93], [-0.35, 9.91, -13.888], [-0.128, 4.741, -12.241], [-4.288, 16.396, -12.046], [-4.275, 8.688, -12.072], [-4.322, 13.428, -12.072], [0.061, 7.761, -12.023], [-4.059, 4.142, -11.748], [-2.16, 12.752, -10.617], [2.051, 4.29, -10.634], [-2.106, 8.48, -10.568], [-6.414, 8.518, -10.531], [2.131, 8.511, -10.524], [-1.932, 4.238, -10.315], [-2.132, 10.607, -8.984], [-2.099, 14.883, -8.964], [-6.385, 10.674, -8.997], [2.118, 6.371, -8.976], [2.132, 10.56, -8.905], [-2.142, 6.427, -8.912], [0.0, 10.62, -7.501], [-4.247, 6.372, -7.501], [-4.247, 10.62, -7.501], [-4.247, 14.868, -7.501], [0.0, 2.124, -7.501], [0.0, 6.372, -7.501], [0.0, 12.744, -6.048], [-4.247, 8.496, -6.048], [-4.247, 12.744, -6.048], [0.0, 0.0, -6.048], [0.0, 4.248, -6.048], [0.0, 8.496, -6.048], [-2.124, 12.744, -4.501], [-6.371, 8.496, -4.501], [-6.371, 12.744, -4.501], [2.124, 8.496, -4.501], [-2.124, 4.248, -4.501], [-2.124, 8.496, -4.501], [-2.124, 10.62, -2.952], [-2.124, 14.868, -2.952], [-6.371, 10.62, -2.952], [2.124, 6.372, -2.952], [2.124, 10.62, -2.952], [-2.124, 6.372, -2.952], [0.0, 10.62, -1.5], [-4.247, 6.372, -1.5], [-4.247, 10.62, -1.5], [-4.247, 14.868, -1.5], [0.0, 2.124, -1.5], [0.0, 6.372, -1.5], [0.0, 12.744, -0.047], [-4.247, 8.496, -0.047], [-4.247, 12.744, -0.047], [0.0, 0.0, -0.047], [0.0, 4.248, -0.047], [0.0, 8.496, -0.047], [-2.124, 12.744, 1.5], [-6.371, 8.496, 1.5], [-6.371, 12.744, 1.5], [2.124, 8.496, 1.5], [-2.124, 4.248, 1.5], [-2.124, 8.496, 1.5], [-2.124, 10.62, 3.048], [-2.124, 14.868, 3.048], [-6.371, 10.62, 3.048], [2.124, 6.372, 3.048], [2.124, 10.62, 3.048], [-2.124, 6.372, 3.048], [0.0, 10.62, 4.501], [-4.247, 6.372, 4.501], [-4.247, 10.62, 4.501], [-4.247, 14.868, 4.501], [0.0, 2.124, 4.501], [0.0, 6.372, 4.501], [0.0, 12.744, 5.954], [-4.247, 8.496, 5.954], [-4.247, 12.744, 5.954], [0.0, 0.0, 5.954], [0.0, 4.248, 5.954], [0.0, 8.496, 5.954], [-2.124, 12.744, 7.501], [-6.371, 8.496, 7.501], [-6.371, 12.744, 7.501], [2.124, 8.496, 7.501], [-2.124, 4.248, 7.501], [-2.124, 8.496, 7.501], [-2.108, 10.611, 9.054], [-2.111, 14.873, 9.047], [-6.394, 10.611, 9.06], [2.126, 6.373, 9.038], [2.138, 10.622, 9.058], [-2.135, 6.378, 9.041], [-4.24, 14.839, 10.466], [-0.009, 6.455, 10.471], [-4.243, 10.569, 10.487], [-4.24, 6.358, 10.519], [-0.01, 2.104, 10.535], [0.015, 10.623, 10.526], [-0.035, 4.325, 11.866], [-4.241, 12.699, 11.896], [4.202, 8.421, 11.974], [-0.023, 12.739, 11.988], [-4.228, 8.472, 11.987], [0.089, 8.527, 12.019], [2.119, 4.384, 13.376], [-2.113, 4.213, 13.479], [-6.377, 8.383, 13.495], [-2.178, 12.806, 13.543], [-2.067, 8.541, 13.552], [2.142, 8.356, 13.681], [-7.024, 10.669, 14.534], [-1.276, 2.097, 14.83], [-2.076, 6.342, 14.998], [-2.227, 10.693, 15.065], [-2.576, 14.848, 15.239], [2.697, 6.183, 15.24], [-4.338, 6.973, 16.128], [-0.301, 10.92, 17.076], [-6.574, 10.942, 17.088], [-0.063, 5.183, 17.286], [-3.825, 16.559, 17.533], [-3.455, 10.537, 17.419], [-1.4, 2.047, 17.468], [-1.705, 8.013, 17.541], [-2.192, 13.577, 17.597], [-4.488, 14.437, 17.661], [-2.456, 5.909, 17.712], [-4.956, 12.101, 17.943], [-2.897, 3.582, 17.945], [-3.996, 8.285, 17.984], [2.433, 8.31, 18.042], [0.156, 8.966, 18.031], [-6.251, 9.036, 18.117], [1.695, 6.129, 18.267], [0.271, 3.254, 18.322], [-4.681, 6.091, 18.443], [-1.84, 11.609, 18.507], [-1.86, 5.847, 19.982], [-3.987, 14.344, 19.99], [-5.393, 11.429, 20.112], [0.924, 11.434, 20.139], [-3.747, 8.52, 20.355], [2.635, 8.547, 20.313], [-5.058, 5.464, 20.545], [1.32, 5.477, 20.402], [-6.045, 9.263, 20.505], [0.311, 9.251, 20.494], [-1.336, 11.693, 20.836], [0.801, 3.218, 20.756], [-6.586, 7.014, 20.93], [-0.206, 7.003, 20.904], [-3.655, 12.418, 21.033], [-1.531, 3.9, 20.999], [-1.964, 9.523, 21.192], [0.17, 1.059, 21.165], [-3.393, 6.601, 21.41], [2.958, 6.595, 21.376], [-5.512, 9.289, 22.823], [0.85, 9.282, 22.814], [-2.73, 14.868, 23.037], [-0.59, 6.361, 23.024], [-1.013, 11.954, 23.171], [1.124, 3.474, 23.103], [-2.335, 8.886, 23.311], [-0.218, 0.411, 23.29], [-3.321, 12.674, 23.379], [-1.214, 4.177, 23.347], [-2.876, 6.642, 23.716], [-5.013, 15.16, 23.687], [-3.861, 10.428, 23.767], [-1.748, 1.942, 23.753], [-5.198, 7.359, 23.909], [1.166, 7.362, 23.911], [-3.493, 4.452, 24.041], [-5.611, 12.967, 24.017], [-0.689, 10.033, 24.241], [-7.054, 10.054, 24.214], [-2.787, 12.735, 25.695], [-0.663, 4.216, 25.641], [-4.258, 9.774, 25.876], [2.116, 9.785, 25.878], [-2.553, 6.905, 26.04], [-4.679, 15.418, 26.018], [-3.87, 3.792, 26.167], [-5.992, 12.333, 26.136], [-4.864, 7.591, 26.244], [1.491, 7.625, 26.263], [-0.158, 10.044, 26.557], [-6.536, 10.088, 26.543], [-5.379, 5.338, 26.665], [0.978, 5.359, 26.605]]}}, {"contact_face": "(110)", "contact_strains_percent": [5.5, -2.6], "area_angstrom2": 108.3, "formula": "As31In66P113V18", "electron_barrier_eV": 0.22, "hole_barrier_eV": 0.53, "interface_energy_J_per_m2": 0.95, "rough_electron_barriers_at_the_semiconductors_upper_and_lower_faces_from_the_field_in_its_middle_eV": [0.39, 0.05], "k_mesh": [4, 2, 1], "largest_force_eV_per_angstrom": 0.057, "relaxation_settled": true, "thickest_mixed_layer_angstrom": 0.0, "contact_atoms": 101, "contact_atoms_over_3.6_angstrom_from_the_semiconductors": 77, "structure_from_the_learned_potential": {"lattice_angstrom": [[-8.495, 4.248, 0.0], [-8.495, -8.496, 0.0], [-1.605, 0.937, 47.53]], "species": ["V", "P", "V", "V", "P", "P", "P", "P", "V", "V", "V", "P", "P", "P", "P", "P", "P", "P", "P", "P", "P", "P", "P", "P", "P", "P", "In", "As", "In", "In", "In", "In", "In", "P", "P", "P", "P", "P", "P", "In", "In", "In", "In", "In", "In", "As", "As", "As", "As", "As", "As", "In", "In", "In", "In", "In", "In", "P", "P", "P", "P", "P", "P", "In", "In", "In", "In", "In", "In", "As", "As", "As", "As", "As", "As", "In", "In", "In", "In", "In", "In", "P", "P", "P", "P", "P", "P", "In", "In", "In", "In", "In", "In", "As", "As", "As", "As", "As", "As", "In", "In", "In", "In", "In", "In", "P", "P", "P", "P", "P", "P", "In", "In", "In", "In", "In", "In", "As", "As", "As", "As", "As", "As", "In", "In", "In", "In", "In", "In", "P", "P", "P", "P", "P", "P", "In", "In", "In", "In", "In", "In", "As", "As", "As", "As", "As", "As", "In", "In", "In", "In", "In", "In", "P", "P", "P", "P", "P", "P", "P", "P", "P", "P", "P", "P", "P", "P", "P", "V", "P", "V", "V", "P", "P", "P", "P", "P", "V", "V", "V", "P", "P", "P", "P", "P", "P", "P", "P", "P", "P", "P", "P", "P", "P", "P", "P", "P", "P", "V", "V", "V", "P", "P", "P", "P", "P", "P", "V", "V", "V", "P", "P", "P", "P", "P", "P", "P", "P", "P", "P", "P", "P", "P", "P", "P", "P", "P", "P"], "cartesian_positions_angstrom": [[-6.523, -1.597, -19.527], [-10.174, 0.272, -19.525], [-12.23, -2.984, -19.45], [-0.863, -0.189, -19.361], [-4.474, 1.675, -19.344], [-7.367, -5.453, -19.34], [-8.02, 0.325, -18.963], [-13.691, -1.044, -18.923], [-3.174, -2.086, -18.932], [-14.498, -4.91, -18.854], [-8.814, -3.398, -18.872], [-10.816, -6.639, -18.792], [-10.467, -1.668, -18.478], [-4.784, -0.353, -18.402], [-7.628, -7.401, -18.25], [-6.912, -2.705, -17.52], [-9.814, 2.69, -17.48], [-12.777, -4.069, -17.457], [-6.477, 2.149, -16.954], [-5.572, -4.37, -16.952], [-8.43, 0.998, -16.91], [-11.154, -5.53, -16.847], [-3.608, -3.264, -16.856], [-9.396, -4.249, -16.702], [-10.609, -0.569, -16.63], [-5.117, 0.5, -16.417], [-7.546, -6.129, -15.915], [-13.787, -3.336, -15.348], [-6.363, -1.545, -15.209], [-2.171, -1.342, -14.965], [-10.293, -2.468, -14.936], [-11.01, -7.054, -14.753], [-6.376, 2.829, -14.501], [-4.305, -2.084, -13.628], [-8.698, -6.32, -13.594], [-12.5, -2.409, -13.609], [-8.276, -1.973, -13.512], [-8.617, 2.269, -13.465], [-4.382, 2.041, -13.18], [-12.742, -0.03, -12.288], [-8.387, -4.204, -12.156], [-8.52, 0.117, -12.041], [-8.522, -8.368, -12.008], [-4.368, -0.17, -11.903], [-12.614, -4.312, -11.852], [-6.29, -4.288, -10.596], [-10.693, -0.002, -10.591], [-14.861, -4.208, -10.49], [-2.158, 0.01, -10.476], [-10.44, -4.218, -10.462], [-6.473, -0.009, -10.408], [-6.375, 2.156, -8.931], [-10.614, -6.365, -8.932], [-10.614, -2.083, -8.949], [-14.863, -2.103, -8.942], [-6.377, -2.179, -8.952], [-10.622, 2.113, -8.959], [-12.742, -6.372, -7.501], [-8.495, -6.372, -7.501], [-8.495, -2.124, -7.501], [-12.742, -2.124, -7.501], [-4.247, -2.124, -7.501], [-8.495, 2.124, -7.501], [-12.742, -4.248, -6.048], [-8.495, -4.248, -6.048], [-8.495, 0.0, -6.048], [-12.742, 0.0, -6.048], [-4.247, 0.0, -6.048], [0.0, 0.0, -6.048], [-14.866, -4.248, -4.501], [-10.618, -4.248, -4.501], [-10.618, 0.0, -4.501], [-6.371, -4.248, -4.501], [-6.371, 0.0, -4.501], [-2.124, 0.0, -4.501], [-6.371, 2.124, -2.952], [-10.618, -6.372, -2.952], [-10.618, -2.124, -2.952], [-14.866, -2.124, -2.952], [-6.371, -2.124, -2.952], [-10.618, 2.124, -2.952], [-12.742, -6.372, -1.5], [-8.495, -6.372, -1.5], [-8.495, -2.124, -1.5], [-12.742, -2.124, -1.5], [-4.247, -2.124, -1.5], [-8.495, 2.124, -1.5], [-12.742, -4.248, -0.047], [-8.495, -4.248, -0.047], [-8.495, 0.0, -0.047], [-12.742, 0.0, -0.047], [-4.247, 0.0, -0.047], [0.0, 0.0, -0.047], [-14.866, -4.248, 1.5], [-10.618, -4.248, 1.5], [-10.618, 0.0, 1.5], [-6.371, -4.248, 1.5], [-6.371, 0.0, 1.5], [-2.124, 0.0, 1.5], [-6.371, 2.124, 3.048], [-10.618, -6.372, 3.048], [-10.618, -2.124, 3.048], [-14.866, -2.124, 3.048], [-6.371, -2.124, 3.048], [-10.618, 2.124, 3.048], [-12.742, -6.372, 4.501], [-8.495, -6.372, 4.501], [-8.495, -2.124, 4.501], [-12.742, -2.124, 4.501], [-4.247, -2.124, 4.501], [-8.495, 2.124, 4.501], [-12.742, -4.248, 5.954], [-8.495, -4.248, 5.954], [-8.495, 0.0, 5.954], [-12.742, 0.0, 5.954], [-4.247, 0.0, 5.954], [0.0, 0.0, 5.954], [-14.866, -4.248, 7.501], [-10.618, -4.248, 7.501], [-10.618, 0.0, 7.501], [-6.371, -4.248, 7.501], [-6.371, 0.0, 7.501], [-2.124, 0.0, 7.501], [-6.392, 2.121, 9.043], [-10.597, -6.361, 9.043], [-10.64, -2.13, 9.067], [-14.851, -2.12, 9.066], [-6.387, -2.134, 9.045], [-10.616, 2.129, 9.048], [-4.245, 2.101, 10.451], [-4.258, -2.102, 10.482], [-8.49, -6.271, 10.508], [-8.497, -2.237, 10.508], [-8.502, 2.141, 10.516], [-12.745, -2.152, 10.542], [-8.505, -0.082, 11.847], [-8.431, -8.394, 11.904], [-4.292, -4.21, 11.933], [-4.221, 0.024, 11.938], [-12.743, -4.344, 11.979], [-8.542, -4.257, 12.175], [-10.631, -0.342, 13.354], [-6.4, 0.228, 13.424], [-14.85, -3.935, 13.46], [-2.067, -0.193, 13.464], [-6.305, -4.026, 13.661], [-10.714, -4.643, 13.686], [-9.998, 1.755, 14.702], [-7.066, 2.403, 14.798], [-11.366, -2.44, 14.978], [-6.073, -1.724, 15.073], [-14.13, -1.773, 15.303], [-10.751, -6.939, 15.404], [-4.099, -0.486, 16.519], [-9.503, -1.92, 16.636], [-15.684, -3.369, 16.672], [-2.87, -2.282, 17.007], [-8.664, -3.914, 17.032], [-14.409, -5.199, 17.048], [-12.411, -4.197, 17.11], [-9.524, 3.145, 17.243], [-6.774, -2.909, 17.244], [-5.242, -4.416, 17.707], [-10.949, -5.804, 17.745], [-8.171, 1.495, 17.853], [-4.639, 0.305, 18.533], [-10.263, -1.137, 18.539], [-7.474, -6.781, 18.654], [-11.919, 0.617, 19.056], [-12.753, -3.254, 19.106], [-6.293, 2.059, 19.118], [-9.126, -5.058, 19.133], [-7.082, -1.812, 19.156], [-1.45, -0.356, 19.254], [-4.916, -1.674, 19.583], [-10.589, -3.1, 19.596], [-16.263, -4.501, 19.702], [-8.567, 0.173, 19.695], [-11.407, -6.926, 19.721], [-5.727, -5.497, 19.714], [-10.212, 1.887, 20.244], [-7.372, -3.769, 20.254], [-13.035, -5.185, 20.244], [-6.716, 0.868, 21.051], [-12.373, -0.54, 21.017], [-9.575, -6.197, 21.083], [-9.065, -1.136, 21.623], [-14.724, -2.536, 21.643], [-3.403, 0.287, 21.64], [-8.129, -7.906, 21.699], [-5.288, -0.86, 21.636], [-10.961, -2.278, 21.635], [-1.971, -1.434, 22.236], [-7.633, -2.853, 22.245], [-13.294, -4.265, 22.241], [-6.985, 1.8, 23.051], [-4.154, -3.869, 23.026], [-9.838, -5.299, 23.089], [-5.778, -2.133, 23.583], [-11.456, -3.552, 23.602], [-8.623, 3.536, 23.606], [-9.425, -0.306, 23.642], [-6.612, -5.972, 23.665], [-3.78, 1.108, 23.663], [-10.119, -7.276, 24.154], [-7.257, -0.174, 24.108], [-12.942, -1.605, 24.096], [-13.75, -5.435, 24.186], [-10.917, 1.636, 24.155], [-8.102, -4.036, 24.183], [-4.042, -0.865, 24.718], [-9.712, -2.284, 24.697], [-15.38, -3.699, 24.733], [-9.085, 2.368, 25.541], [-6.246, -3.324, 25.513], [-11.918, -4.718, 25.57], [-11.413, 0.338, 26.043], [-8.606, -5.312, 26.145], [-5.715, 1.809, 26.137], [-10.499, -6.452, 26.192], [-7.623, 0.668, 26.127], [-13.317, -0.791, 26.118], [-4.298, 0.069, 26.726], [-9.974, -1.363, 26.682], [-7.164, -7.034, 26.733], [-0.848, -0.981, 27.557], [-6.518, -2.406, 27.492], [-12.166, -3.778, 27.574]]}, "structure_relaxed_in_r2scan": {"lattice_angstrom": [[-8.495, 4.248, 0.0], [-8.495, -8.496, 0.0], [-1.553, 0.915, 47.572]], "species": ["V", "P", "V", "V", "P", "P", "P", "P", "V", "V", "V", "P", "P", "P", "P", "P", "P", "P", "P", "P", "P", "P", "P", "P", "P", "P", "In", "As", "In", "In", "In", "In", "In", "P", "P", "P", "P", "P", "P", "In", "In", "In", "In", "In", "In", "As", "As", "As", "As", "As", "As", "In", "In", "In", "In", "In", "In", "P", "P", "P", "P", "P", "P", "In", "In", "In", "In", "In", "In", "As", "As", "As", "As", "As", "As", "In", "In", "In", "In", "In", "In", "P", "P", "P", "P", "P", "P", "In", "In", "In", "In", "In", "In", "As", "As", "As", "As", "As", "As", "In", "In", "In", "In", "In", "In", "P", "P", "P", "P", "P", "P", "In", "In", "In", "In", "In", "In", "As", "As", "As", "As", "As", "As", "In", "In", "In", "In", "In", "In", "P", "P", "P", "P", "P", "P", "In", "In", "In", "In", "In", "In", "As", "As", "As", "As", "As", "As", "In", "In", "In", "In", "In", "In", "P", "P", "P", "P", "P", "P", "P", "P", "P", "P", "P", "P", "P", "P", "P", "V", "P", "V", "V", "P", "P", "P", "P", "P", "V", "V", "V", "P", "P", "P", "P", "P", "P", "P", "P", "P", "P", "P", "P", "P", "P", "P", "P", "P", "P", "V", "V", "V", "P", "P", "P", "P", "P", "P", "V", "V", "V", "P", "P", "P", "P", "P", "P", "P", "P", "P", "P", "P", "P", "P", "P", "P", "P", "P", "P"], "cartesian_positions_angstrom": [[-6.588, -1.599, -19.56], [-10.176, 0.239, -19.505], [-12.287, -2.987, -19.473], [-0.91, -0.196, -19.392], [-4.5, 1.643, -19.344], [-7.379, -5.476, -19.352], [-8.027, 0.339, -18.988], [-13.711, -1.031, -18.968], [-3.162, -2.088, -18.916], [-14.503, -4.879, -18.863], [-8.799, -3.381, -18.876], [-10.844, -6.629, -18.813], [-10.525, -1.686, -18.472], [-4.85, -0.377, -18.397], [-7.667, -7.42, -18.236], [-6.926, -2.693, -17.53], [-9.798, 2.688, -17.472], [-12.788, -4.066, -17.459], [-6.486, 2.15, -16.955], [-5.608, -4.371, -16.996], [-8.402, 1.009, -16.933], [-11.169, -5.554, -16.861], [-3.661, -3.315, -16.865], [-9.396, -4.27, -16.729], [-10.693, -0.615, -16.603], [-5.115, 0.503, -16.41], [-7.553, -6.098, -15.93], [-13.816, -3.336, -15.33], [-6.324, -1.561, -15.211], [-2.13, -1.305, -14.972], [-10.278, -2.507, -14.952], [-10.949, -7.038, -14.723], [-6.356, 2.806, -14.503], [-4.262, -2.1, -13.657], [-8.663, -6.288, -13.59], [-12.475, -2.445, -13.621], [-8.266, -1.974, -13.53], [-8.594, 2.276, -13.469], [-4.369, 2.029, -13.186], [-12.741, -0.048, -12.306], [-8.373, -4.183, -12.143], [-8.522, 0.113, -12.054], [-8.508, -8.358, -12.021], [-4.36, -0.189, -11.923], [-12.61, -4.325, -11.859], [-6.276, -4.278, -10.582], [-10.694, -0.004, -10.594], [-14.855, -4.212, -10.488], [-2.152, 0.01, -10.485], [-10.44, -4.222, -10.458], [-6.468, -0.012, -10.419], [-6.373, 2.151, -8.941], [-10.614, -6.371, -8.938], [-10.614, -2.084, -8.956], [-14.862, -2.104, -8.948], [-6.375, -2.174, -8.955], [-10.62, 2.113, -8.973], [-12.742, -6.372, -7.501], [-8.495, -6.372, -7.501], [-8.495, -2.124, -7.501], [-12.742, -2.124, -7.501], [-4.247, -2.124, -7.501], [-8.495, 2.124, -7.501], [-12.742, -4.248, -6.048], [-8.495, -4.248, -6.048], [-8.495, 0.0, -6.048], [-12.742, 0.0, -6.048], [-4.247, 0.0, -6.048], [0.0, 0.0, -6.048], [-14.866, -4.248, -4.501], [-10.618, -4.248, -4.501], [-10.618, 0.0, -4.501], [-6.371, -4.248, -4.501], [-6.371, 0.0, -4.501], [-2.124, 0.0, -4.501], [-6.371, 2.124, -2.952], [-10.618, -6.372, -2.952], [-10.618, -2.124, -2.952], [-14.866, -2.124, -2.952], [-6.371, -2.124, -2.952], [-10.618, 2.124, -2.952], [-12.742, -6.372, -1.5], [-8.495, -6.372, -1.5], [-8.495, -2.124, -1.5], [-12.742, -2.124, -1.5], [-4.247, -2.124, -1.5], [-8.495, 2.124, -1.5], [-12.742, -4.248, -0.047], [-8.495, -4.248, -0.047], [-8.495, 0.0, -0.047], [-12.742, 0.0, -0.047], [-4.247, 0.0, -0.047], [0.0, 0.0, -0.047], [-14.866, -4.248, 1.5], [-10.618, -4.248, 1.5], [-10.618, 0.0, 1.5], [-6.371, -4.248, 1.5], [-6.371, 0.0, 1.5], [-2.124, 0.0, 1.5], [-6.371, 2.124, 3.048], [-10.618, -6.372, 3.048], [-10.618, -2.124, 3.048], [-14.866, -2.124, 3.048], [-6.371, -2.124, 3.048], [-10.618, 2.124, 3.048], [-12.742, -6.372, 4.501], [-8.495, -6.372, 4.501], [-8.495, -2.124, 4.501], [-12.742, -2.124, 4.501], [-4.247, -2.124, 4.501], [-8.495, 2.124, 4.501], [-12.742, -4.248, 5.954], [-8.495, -4.248, 5.954], [-8.495, 0.0, 5.954], [-12.742, 0.0, 5.954], [-4.247, 0.0, 5.954], [0.0, 0.0, 5.954], [-14.866, -4.248, 7.501], [-10.618, -4.248, 7.501], [-10.618, 0.0, 7.501], [-6.371, -4.248, 7.501], [-6.371, 0.0, 7.501], [-2.124, 0.0, 7.501], [-6.387, 2.123, 9.037], [-10.602, -6.361, 9.038], [-10.642, -2.125, 9.068], [-14.846, -2.12, 9.068], [-6.381, -2.134, 9.042], [-10.615, 2.126, 9.046], [-4.244, 2.096, 10.45], [-4.256, -2.101, 10.482], [-8.497, -6.249, 10.498], [-8.494, -2.213, 10.499], [-8.496, 2.155, 10.496], [-12.744, -2.14, 10.548], [-8.499, -0.055, 11.835], [-8.448, -8.382, 11.868], [-4.3, -4.195, 11.951], [-4.222, 0.016, 11.944], [-12.729, -4.343, 11.96], [-8.549, -4.229, 12.161], [-10.614, -0.302, 13.343], [-6.402, 0.232, 13.433], [-14.86, -3.948, 13.414], [-2.051, -0.156, 13.471], [-6.334, -4.003, 13.667], [-10.725, -4.577, 13.686], [-9.992, 1.792, 14.72], [-7.039, 2.416, 14.819], [-11.399, -2.35, 14.967], [-6.082, -1.715, 15.092], [-14.152, -1.837, 15.185], [-10.827, -6.841, 15.348], [-4.115, -0.482, 16.504], [-9.51, -1.901, 16.624], [-15.698, -3.361, 16.638], [-2.895, -2.269, 17.019], [-8.7, -3.893, 17.064], [-14.415, -5.172, 17.071], [-12.42, -4.185, 17.147], [-9.572, 3.177, 17.276], [-6.79, -2.912, 17.254], [-5.257, -4.397, 17.748], [-11.01, -5.801, 17.757], [-8.222, 1.538, 17.885], [-4.62, 0.304, 18.529], [-10.281, -1.13, 18.546], [-7.435, -6.767, 18.633], [-11.951, 0.598, 19.064], [-12.76, -3.286, 19.144], [-6.354, 2.039, 19.114], [-9.167, -5.082, 19.114], [-7.085, -1.846, 19.182], [-1.46, -0.361, 19.297], [-4.927, -1.667, 19.592], [-10.605, -3.092, 19.6], [-16.276, -4.476, 19.696], [-8.551, 0.165, 19.694], [-11.379, -6.927, 19.765], [-5.699, -5.503, 19.74], [-10.243, 1.875, 20.264], [-7.412, -3.794, 20.26], [-13.077, -5.21, 20.268], [-6.705, 0.853, 21.054], [-12.342, -0.55, 21.034], [-9.552, -6.215, 21.101], [-9.059, -1.157, 21.659], [-14.727, -2.554, 21.681], [-3.403, 0.276, 21.671], [-8.13, -7.917, 21.704], [-5.291, -0.866, 21.637], [-10.964, -2.294, 21.643], [-1.992, -1.454, 22.265], [-7.65, -2.874, 22.26], [-13.313, -4.292, 22.267], [-6.962, 1.795, 23.06], [-4.129, -3.875, 23.045], [-9.816, -5.297, 23.101], [-5.797, -2.151, 23.593], [-11.477, -3.573, 23.614], [-8.642, 3.517, 23.609], [-9.417, -0.337, 23.674], [-6.597, -5.995, 23.694], [-3.776, 1.079, 23.698], [-10.112, -7.271, 24.163], [-7.246, -0.174, 24.115], [-12.928, -1.603, 24.107], [-13.708, -5.444, 24.225], [-10.884, 1.632, 24.195], [-8.062, -4.045, 24.216], [-4.051, -0.899, 24.749], [-9.716, -2.315, 24.721], [-15.388, -3.725, 24.75], [-9.049, 2.359, 25.558], [-6.206, -3.337, 25.532], [-11.879, -4.72, 25.594], [-11.392, 0.316, 26.085], [-8.585, -5.33, 26.164], [-5.695, 1.783, 26.173], [-10.479, -6.464, 26.203], [-7.613, 0.65, 26.139], [-13.296, -0.816, 26.134], [-4.283, 0.049, 26.764], [-9.975, -1.374, 26.703], [-7.16, -7.051, 26.751], [-0.805, -0.991, 27.572], [-6.466, -2.414, 27.52], [-12.113, -3.785, 27.607]]}}], "notes_on_the_results": {"notes": ["at electron barriers under 0.10 eV the Fermi level is inside r²SCAN's own conduction band, whose electrons may hold the barrier up", "the search could add or remove atoms at the chemical potentials given, as if from a reservoir, and the interface energy includes what that gained; had the two crystals been their only source, with pure elements left over or the alloy's proportions shifted, the same cells would give 1.04 J/m², or less if those elements reacted in turn", "along (001) this ordered alloy is a stack of pure planes, and the search tried only three of each face's four endings, so which parent compound's layer meets the contact, and a surplus of up to a plane, may come from that limit or from only a slight preference"]}, "run_times": ["structure search with the learned potential PET-MAD, 7 runs (94 to 228 atoms): 557 to 1,322 s each on 16 vCPUs (AMD EPYC).", "r²SCAN relaxation in our DFT code, 2 runs (100 to 101 atoms): 149 to 161 s each on 16 vCPUs (Intel Xeon).", "r²SCAN single point in our DFT code (101 atoms): 665 s on 16 vCPUs (Intel Xeon).", "r²SCAN single point in our DFT code (100 atoms): 291 s on 16 vCPUs (AMD EPYC).", "r²SCAN relaxation in our DFT code, 2 runs (215 to 228 atoms): 218 to 580 s each on 60 vCPUs (AMD EPYC).", "r²SCAN single point in our DFT code, 2 runs (215 to 228 atoms): 158 to 161 s each on 60 vCPUs (AMD EPYC)."]}